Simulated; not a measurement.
{"formula": "MgAu", "space_group": "Pm-3m", "property": "plasma frequency and Fermi velocity", "method": {"name": "r²SCAN", "program": "The DFT code and BoltzTraP2 26.3.1", "known_error": "In our tests on 28 metals, its plasma frequencies missed the measured ones by 13% in the median and were mostly too high, most of all in the magnets Fe and FeSn, at 1.7 and 2.6 times the measured."}, "notes": ["BoltzTraP2 interpolated the bands from 204 irreducible k-points. The sums over the Fermi surface are at 300 K, without spin–orbit coupling. The plasma frequency is Drude's, unscreened. All electrons are taken to have one mean free path λ, which isn't calculated. Correlations that make electrons heavier are left out."], "caution": "The crystal's structure or ground state is in some doubt; see the notes after the results.", "values": {"plasma_frequency_eV": 9.07, "rms_fermi_velocity_1e5_m_per_s": 14.5, "resistivity_times_mean_free_path_1e-16_ohm_m2": 8.73}, "structure": {"cell": {"a": 3.271}, "sites": [["Mg", "1a", 0, 0, 0], ["Au", "1b", 0.5, 0.5, 0.5]], "relaxed_in": "r²SCAN", "starting_structure": "a measured one from the Crystallography Open Database"}, "ground_state": {"method": "r²SCAN", "program": "dft", "energy_above_hull_meV_per_atom": 0, "magnetic_order": "none"}, "notes_on_the_results": {"notes": ["The remaining notes are on the crystal's structure and ground state.", "Learned potentials relaxed some other structures of this formula and put them higher, and DFT didn't calculate them, so one may still be lower."]}, "run_times": {"this_property": ["r²SCAN single point with band energies, 3 runs (2 atoms, 1,372 k-points): from 1 s (bands at 85 k-points) to 4 s (bands at 320 k-points) on 4 vCPUs, summing to 8 s.", "BoltzTraP2, band interpolation and Boltzmann transport, 2 runs (2 atoms, 3 bands): 7 s (85 irreducible k-points) and 8 s (204 irreducible k-points) on 4 vCPUs (Intel Xeon).", "Together these used 92 vCPU-seconds."]}}